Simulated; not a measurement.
{"formula": "CaHfTaIr2", "space_group": "I-4m2", "property": "optical response and colour of a metal", "method": {"name": "r²SCAN", "program": "dft", "known_error": "In our tests on 21 metals, its reflectance near 633 nm missed the measured one by 4 percentage points in the median, but by 19 to 28 in copper, TiN and AuAl₂, and in an earlier test by 38 in VN."}, "notes": ["The spectrum is that of independent particles, without local fields or spin–orbit coupling. The free electrons' damping isn't calculated, but taken as 0.1 eV. The transitions between bands are smeared by 0.1 eV, and their lifetimes, which would smooth peaks and dips, are left out.", "A reflectance is a flat surface's at normal incidence, and the colour is that of its mirror reflection in daylight. They and ε are means over polarisations. The film is free-standing and has that mean ε, and the sunlight is AM1.5G. The sphere is far smaller than the wavelength, and a value for a range is a mean over photon energy. The dip is the lowest clear local minimum from 390 to 750 nm, and its place is only rough.", "The lowest plasmon is taken as the first energy at which ε₁ rises through zero with an ε₂ under 2, or under 5 if that zero is sharp. The strongest peak of energy loss can lie far higher. Over 8 eV ε₁ often grazes zero, so the plasmon can be many eV wide, and another zero could have counted. Its energy hasn't been tested against measurement."], "structure": {"cell": {"a": 4.449, "c": 10.704}, "sites": [["Ca", "2a", 0, 0, 0], ["Hf", "2c", 0, 0.5, 0.25], ["Ta", "2d", 0, 0.5, 0.75], ["Ir", "4e", 0, 0, 0.3796]], "relaxed_in": "r²SCAN", "starting_structure": "a calculated one from the Alexandria database"}, "values": {"unscreened_plasma_energy_of_free_electrons_eV": 3.49, "least_unscreened_plasma_energy_over_polarisations_eV": 3.42, "polarisation_of_plasmon_and_onset": "none, as they are those of the mean ε", "lowest_plasmon_eV": 14.34, "interband_onset_eV": null, "reflectance_percent": {"450 nm": 36, "550 nm": 41, "633 nm": 46, "650 nm": 46}, "permittivity_at_633_nm": {"ε1": 1.9, "ε2": 14}, "dip_in_reflectance": {"wavelength_nm": 460, "reflectance_percent": 36}, "interband_ε2": {"0.5 eV": 51, "0.75 eV": 38, "1 eV": 30, "1.25 eV": 15, "1.5 eV": 14, "2 eV": 13, "3 eV": 11, "5 eV": 11}, "colour_CIELAB": {"L*": 70, "a*": 3, "b*": 4, "C*": 5}, "sunlight_absorbed_by_an_opaque_piece_percent": 51, "daylight_through_a_10_nm_film_percent": 37, "width_of_hyperbolic_range_eV": 0.0, "absorption_of_a_small_sphere_in_water_um2_per_um3": {"400 to 700 nm": 15, "700 to 1350 nm": 7.7}, "mean_interband_ε2_from_800_to_2500_nm": 28}, "ground_state": {"method": "r²SCAN", "program": "dft", "energy_above_hull_meV_per_atom": 10, "magnetic_order": "none"}, "notes_on_the_results": {"notes": ["The free electrons' plasma energy is 3.49 eV (3.4 across c and 3.6 along c). The mean ε₁ first rises through zero at 1.42 eV, but with an ε₂ of 14 that is too damped to count as a plasmon. The lowest zero that is sharp, or has little loss, is the plasmon at 14.34 eV.", "Up to 8 eV, the mean ε₂ of the transitions between bands has a local peak of 13 at 4.2 eV. It is already over 1 at 0.3 eV, the lowest energy that is looked at, so no onset is given. A clear window, in which it stays under 1 just above the plasmon, is looked for only where the plasmon lies under 5 eV.", "At 633 nm, by axis, ε is 4.6 + 13i across c and −3.4 + 17i along c. Depending on the polarisation, it reflects 42% across c and 55% along c, a contrast of 14 points by the unrounded values.", "The absorption of a small sphere of it in water has no strong, clear peak between 0.5 and 5 eV, but rises to 41 μm² per μm³ by 5 eV. The sphere's plasmon needs ε₁ near −3.5 and a small ε₂.", "From 4.76 eV to 5.72 eV, ε₁ is negative for one polarisation and positive for another, and that is the widest of several such stretches. But to count as hyperbolic it has to be larger in size than ε₂ in both, and no such range is 0.05 eV wide. Within that stretch it comes nearest at 5.54 eV, where ε is 2.2 + 13i across c and −1.7 + 9.3i along c."]}, "run_times": {"this_property": ["r²SCAN single point with independent-particle optics (5 atoms, 576 k-points, 98 bands, k·p interpolation between the k-points): 80 s on 4 vCPUs (AMD EPYC)."]}}